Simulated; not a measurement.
{"formula": "MnSbSe3", "space_group": "Pnma", "property": "Mössbauer parameters", "of": {"nucleus": "121Sb"}, "method": {"name": "r²SCAN+rVV10", "program": "dft", "known_error": "In our tests its isomer shifts missed 16 measured ones by 0.5 mm/s on average, and its quadrupole couplings missed 83 measured ones of various elements, three of them Sb's, by 10% in the median."}, "notes": ["The parameters are for atoms at rest. Velocities are for the γ ray of 37.13 keV. The coupling is eQVzz, for the ground level's tabulated quadrupole moment Q of −543 mb (Stone, IAEA, INDC(NDS)-0833, 2021).", "The hyperfine field rests on the calculated magnetic order, leaves out its orbital and dipolar parts, and isn't given as a value. At Sb in Pd₂MnSb it was 15% too large (Phys. Rev. C 13, OSTI 7362589).", "The isomer shift is against InSb, from the density at the nucleus by a straight line that is fitted to the measured shifts of 16 sites. In our tests that line put InSb itself at +0.47 mm/s, and not at zero. How well it ranks similar crystals hasn't been tested.", "Spin–orbit coupling is left out, which can move the gradients at and beside Sb. In our tests it moved some heavy elements' by next to nothing, and Bi's in Bi₂Se₃ by over half.", "The gradients are those of the magnetic state, whose order, uneven filling of the orbitals or slight distortion can give a site a gradient or an asymmetry that the structure's symmetry forbids.", "The remaining notes are on the crystal's structure and ground state.", "Without a U, r²SCAN+rVV10 can turn an insulating sulfide or selenide with moments into a metal, as r²SCAN did GaV₄S₈ in our tests, though most such metals had no gap in HSE06 either.", "r²SCAN+rVV10 can give a metal moments that are too large, or that the real one lacks, and can choose the wrong order."], "structure": {"cell": {"a": 9.277, "b": 3.869, "c": 13.277}, "sites": [["Mn", "4c", 0.1527, 0.25, 0.0433], ["Sb", "4c", 0.0258, 0.25, 0.6497], ["Se", "4c", 0.1684, 0.25, 0.4759], ["Se", "4c", 0.2897, 0.25, 0.209], ["Se", "4c", 0.5007, 0.25, 0.6111]], "relaxed_in": "r²SCAN+rVV10", "starting_structure": "a calculated one from the Alexandria database"}, "values": {"sites": {"Sb": {"isomer_shift_mm_per_s": -5.57, "quadrupole_coupling_mm_per_s": 6.48, "Vzz_1e21_V_per_m2": -14.8, "asymmetry": 0.2, "Vzz_axis": "at 34° to its shortest bond (to Se)", "contact_hyperfine_field_T": null}}}, "ground_state": {"method": "r²SCAN+rVV10", "program": "dft", "energy_above_hull_meV_per_atom": 9, "magnetic_order": "ferromagnetic"}, "notes_on_the_results": {"notes": ["At Sb the calculation gives a contact hyperfine field of −26.4 T, counted as positive along the crystal's net spin moment.", "By Löwdin's projections, Sb's valence shell holds 1.87 s and 2.52 p electrons, of which the p orbital along the axis of Vzz holds 0.92 electrons, and the two across it 0.80 each on average. These counts move charge from anions to cations, so they compare only between sites with like neighbours, and to about 0.03 electron. In our tests an imbalance of under 0.2 electron followed the gradient poorly. In a few test crystals an s electron was worth about −19 mm/s of shift, and a p electron +1."]}, "run_times": {"this_property": ["r²SCAN+rVV10 single point with electric field gradients, 2 runs (20 atoms, spin-polarised): 2.6 min (192 k-points) and 3.0 min (432 k-points) on 16 vCPUs (AMD EPYC).", "r²SCAN+rVV10 single point (20 atoms, 192 k-points, spin-polarised): 2.4 min on 16 vCPUs (AMD EPYC).", "Together these used 2.1 vCPU-hours."]}}